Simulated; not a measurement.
{"formula": "ZrI2", "space_group": "P2_1/m", "property": "doping limits", "method": {"name": "r²SCAN+rVV10 supercells of the charged native defects, at one k-point, corrected for their size, and set against HSE06's band edges", "program": "VASP 6.6.1, with our DFT code for the band edges and the permittivity, and pydefect 0.10.1 for the correction", "known_error": "Where two crystals' limits differed by 0.75 eV or more, the one with the lower value had reached the higher measured carrier density in 26 of 26 p-type pairs, mostly against three oxides, and 36 of 47 n-type ones, and in wide gaps the limits can be too hopeful by 0.7 eV or more."}, "notes": ["A limit is the Fermi level at which the first of these native defects costs nothing, and says nothing of whether a dopant dissolves or is shallow. The growth may be as rich in I as the element is at 0 K, and isn't limited by the hot gas."], "caution": "The crystal's structure or ground state is in some doubt; see the notes after the results.", "values": {"host_band_gap_eV": 0.65, "p_type_limit_above_valence_band_eV": -0.73, "n_type_limit_below_conduction_band_eV": -0.6, "growth_for_these_limits": "the best for each doping"}, "structure": {"cell": {"a": 6.863, "b": 3.75, "c": 15.07, "beta": 95.69}, "sites": [["Zr", "2e", 0.1866, 0.25, 0.497], ["Zr", "2e", 0.6877, 0.25, 0.0034], ["I", "2e", 0.1032, 0.25, 0.1092], ["I", "2e", 0.3877, 0.25, 0.8533], ["I", "2e", 0.5547, 0.25, 0.3908], ["I", "2e", 0.9494, 0.25, 0.6466]], "relaxed_in": "r²SCAN+rVV10", "starting_structure": "a measured one from the Crystallography Open Database"}, "ground_state": {"method": "r²SCAN+rVV10", "program": "our DFT code", "energy_above_hull_meV_per_atom": 0, "magnetic_order": "none"}, "notes_on_the_results": {"notes": ["The limits are from vacancies of Zr and I; interstitial Zr and I; the antisites Zr on I and I on Zr. Of the sites of I, only three were calculated. Net charges are in brackets, with any spin. The elements' usual charges are no guide here, so each is taken with its electrons paired at growing charges of both signs, up to one that is too great for it, and beyond 4 only as far as its ions' full charges lead. Unpaired electrons are tried where one of those states has a level for them. A listed state needn't be the defect's stable one anywhere in the gap, and at a high charge may include carriers that the host traps beside it. A defect that rebuilds its bonds in a way that wasn't calculated may cost less, which would make a limit too hopeful. The supercell has 48 atoms, and its images lie 10.2 Å apart. There, at one mean-value k-point, away from Γ, VASP relaxed 139 defect structures with PBEsol, and then, with r²SCAN+rVV10, each defect's best at each charge that it held. A relaxation stops, often at its first step in the second functional, once it is predicted to gain under 4 meV more in the first or 8 meV in the second, and that gain is counted. One that runs out of steps may have up to 50 meV left. The size correction (after Kumagai and Oba) uses a static permittivity taken as 5 to 25 by axis. In our DFT code's perturbation theory with r²SCAN a polar vibration is too near zero in frequency to fix the permittivity, and that vibration is taken as real and very soft. That functional gives this crystal a direct gap of only 0.40 eV, so the permittivity is a rough one, from a coarse k-mesh that avoids the points of high symmetry.", "Aligned by the mean electrostatic potential, HSE06's valence-band top lies 0.23 eV below r²SCAN+rVV10's, and its conduction-band bottom 0.14 eV above r²SCAN+rVV10's, whose gap is 0.28 eV with the supercell's settings. These values leave out spin–orbit coupling, which hardly changes the ground state's gap. The chemical potentials are bounded by the crystal's competing phases, calculated in our DFT code with r²SCAN+rVV10 at 0 K. Any lower form of its own formula is ignored.", "p-type limit: −0.73 eV, counted from the valence-band top into the gap, and so inside the band. Only with the Fermi level there would interstitial Zr (4+) cost nothing. This is in the growth that favours p-type doping most, with chemical potentials, counted from the elements at 0 K, of −0.53 eV for Zr and −1.31 eV for I, in equilibrium with solid ZrI₃ from the Materials Project.", "In that growth, with the Fermi level at the valence-band top, the formation energies, in the order in which the donors would pin it, are 2.94 eV for interstitial Zr (4+), 2.27 eV for interstitial Zr (3+, spin 1/2), 3.77 eV for Zr on I (3+), 2.80 eV for interstitial Zr (2+), 3.30 eV for Zr on I (2+, spin 1/2), 1.76 eV for the I vacancy (+), 3.27 eV for Zr on I (+, spin 1), 3.28 eV for interstitial Zr (+, spin 1/2), 3.98 eV for I on Zr (+) and 4.16 eV for interstitial I (+, spin 1). Where a defect costs more at a greater charge, by these energies it never takes that charge with the Fermi level in the gap. For a lower form of interstitial I (+, spin 1) there is only a rough estimate from PBEsol, by which it would pin the Fermi level later. Interstitial Zr (4+) has 6 I at 2.83 to 3.03 Å.", "n-type limit: −0.60 eV, counted from the conduction-band bottom into the gap, and so inside the band. Only with the Fermi level there would the Zr vacancy (2−) cost nothing. This is in the growth that favours n-type doping most, with chemical potentials, counted from the elements at 0 K, of 0.00 eV for Zr and −1.57 eV for I, in equilibrium with elemental Zr.", "In that growth, with the Fermi level at the conduction-band bottom, the formation energies, in the order in which the acceptors would pin it, are 1.20 eV for the Zr vacancy (2−), 3.77 eV for interstitial Zr (4−), 3.18 eV for interstitial Zr (3−, spin 1/2), 1.08 eV for the Zr vacancy (−, spin 1/2), 3.95 eV for I on Zr (3−), 3.32 eV for interstitial Zr (2−, spin 1), 1.74 eV for the I vacancy (−), 3.72 eV for I on Zr (2−, spin 1/2), 3.15 eV for Zr on I (−), 3.73 eV for I on Zr (−) and 4.40 eV for interstitial I (−). Where a defect costs more at a greater charge, by these energies it never takes that charge with the Fermi level in the gap. For a lower form of interstitial I (−) and interstitial I (3−) there is only a rough estimate from PBEsol, by which each would pin the Fermi level later. Around the Zr vacancy (2−), its 6 nearest I (at first 2.91 to 3.12 Å away) move by up to 0.1 Å outwards and 0.4 Å inwards, and its 2 nearest Zr (at first 3.18 Å away) move about 0.2 Å outwards.", "The Zr vacancy (2+), the Zr vacancy (+), the I vacancy (3+), the I vacancy (2+), interstitial I (3+), interstitial I (2+), Zr on I (5+), Zr on I (4+), I on Zr (3+) and I on Zr (2+) are left out, since each doesn't hold that charge here, and takes electrons from the valence band or from distant atoms. The Zr vacancy (4−), the Zr vacancy (3−), the I vacancy (3−), the I vacancy (2−), interstitial Zr (−), Zr on I (3−), Zr on I (2−), I on Zr (5−) and I on Zr (4−) are left out, since each doesn't hold that charge here, and gives electrons to the conduction band or to distant atoms. Whether a defect holds a charge was tested only in PBEsol or r²SCAN, so a state that is left out might be held with the Fermi level between r²SCAN's band edge and HSE06's. Both limits lie beyond r²SCAN's own band edges, so such a state could pin the Fermi level sooner. A hole or an electron in a wide orbital that is made of a band's own states is taken to move with that band's edge from r²SCAN to HSE06. The formation energies above include that change, which is 0.47 eV for interstitial Zr (4+), 0.14 eV for interstitial Zr (+, spin 1/2), 0.23 eV for interstitial I (+, spin 1), 0.47 eV for I on Zr (+), 0.29 eV for interstitial Zr (2−, spin 1), 0.29 eV for interstitial Zr (4−), 0.29 eV for interstitial Zr (3−, spin 1/2) and 0.29 eV for I on Zr (3−). Far inside a band, a charge state that wasn't calculated can form first. So may one that the defect doesn't hold at the band's edge. Such a limit can therefore be too hopeful, by up to about 1 eV.", "The remaining notes are on the crystal's structure and ground state.", "In r²SCAN+rVV10, a gap as narrow as this crystal's is often half the real one, or less."]}, "run_times": {"this_property": ["Our DFT code, r²SCAN single point, 2 runs (12 atoms): 16 s (24 k-points) and 30 s (100 k-points) on 4 vCPUs (AMD EPYC).", "Our DFT code, r²SCAN single point with band energies (12 atoms, 60 k-points, bands at 126 k-points): 21 s on 16 vCPUs (AMD EPYC).", "Our DFT code, r²SCAN single point with band energies, 2 runs (12 atoms, 60 k-points): 29 s (bands at 24 k-points) and 29 s (bands at 15 k-points) on 4 vCPUs (AMD EPYC).", "Our DFT code, HSE06 single point with band energies, 3 runs (12 atoms, 40 k-points): from 3.2 min (bands at 9 k-points) to 3.4 min (bands at 8 k-points) on 32 vCPUs (AMD EPYC), summing to 9.8 min.", "Our DFT code, r²SCAN single point with band energies (12 atoms, 70 k-points, bands at 4 k-points): 17 s on 4 vCPUs (AMD EPYC).", "Our DFT code, r²SCAN DFPT permittivity and Born charges with their ground state (12 atoms, 24 k-points): 4.2 min on 16 vCPUs (AMD EPYC).", "Our DFT code, r²SCAN DFPT Γ-point phonons with their ground state (12 atoms, 24 k-points): 13 min on 16 vCPUs (AMD EPYC).", "pydefect, finite-size charge corrections, 168 runs: 2 to 4 s each on 4 vCPUs, summing to 6.2 min.", "Its runs, timed or not, include those on the perfect crystal, and any on an element, but not those behind its hull of competing phases."]}}